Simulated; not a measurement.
{"formula": "MnGa", "space_group": "I4_1/amd", "property": "optical response and colour of a metal", "method": {"name": "r²SCAN", "program": "dft", "known_error": "In our tests on 21 metals, its reflectance near 633 nm missed the measured one by 4 percentage points in the median, but by 19 to 28 in copper, TiN and AuAl₂, and in an earlier test by 38 in VN."}, "notes": ["The spectrum is that of independent particles, without local fields or spin–orbit coupling. The free electrons' damping isn't calculated, but taken as 0.1 eV. The transitions between bands are smeared by 0.1 eV, and their lifetimes, which would smooth peaks and dips, are left out.", "A reflectance is a flat surface's at normal incidence, and the colour is that of its mirror reflection in daylight. They and ε are means over polarisations. The film is free-standing and has that mean ε, and the sunlight is AM1.5G. The sphere is far smaller than the wavelength, and a value for a range is a mean over photon energy.", "These are the figures of the magnetic order that is given, and can change much with that order. The plasma energy and colour can be far off if the moments are false.", "The lowest plasmon is taken as the first energy at which ε₁ rises through zero with an ε₂ under 2, or under 5 if that zero is sharp. The strongest peak of energy loss can lie far higher. Over 8 eV ε₁ often grazes zero, so the plasmon can be many eV wide, and another zero could have counted. Its energy hasn't been tested against measurement.", "The remaining notes are on the crystal's structure and ground state.", "r²SCAN can give a metal moments that are too large, or that the real one lacks, and can choose the wrong order.", "r²SCAN's large moments on Mn made several metals' volumes over 5% too large in our tests."], "caution": "The crystal's structure or ground state is in some doubt; see the notes after the results.", "values": {"unscreened_plasma_energy_of_free_electrons_eV": 4.95, "least_unscreened_plasma_energy_over_polarisations_eV": 3.37, "polarisation_of_plasmon_and_onset": "across c", "lowest_plasmon_eV": 16.46, "interband_onset_eV": null, "reflectance_percent": {"450 nm": 50, "550 nm": 54, "633 nm": 57, "650 nm": 56}, "permittivity_at_633_nm": {"ε1": -0.36, "ε2": 24}, "interband_ε2": {"0.5 eV": 29, "0.75 eV": 25, "1 eV": 27, "1.25 eV": 27, "1.5 eV": 23, "2 eV": 23, "3 eV": 11, "5 eV": 14}, "plasmonic_quality_−ε1/ε2_at_633_nm": 0.02, "colour_CIELAB": {"L*": 79, "a*": 1, "b*": 5, "C*": 5}, "sunlight_absorbed_by_an_opaque_piece_percent": 42, "daylight_through_a_10_nm_film_percent": 24, "width_of_hyperbolic_range_eV": 0.0, "absorption_of_a_small_sphere_in_water_um2_per_um3": {"400 to 700 nm": 17, "700 to 1350 nm": 5.4}, "mean_interband_ε2_from_800_to_2500_nm": 26}, "structure": {"origin_choice": 2, "cell": {"a": 3.65, "c": 8.458}, "sites": [["Mn", "4a", 0, 0.75, 0.125], ["Ga", "4b", 0, 0.25, 0.375]], "relaxed_in": "r²SCAN", "starting_structure": "a calculated one from the Alexandria database"}, "ground_state": {"method": "r²SCAN", "program": "dft", "energy_above_hull_meV_per_atom": 27, "magnetic_order": "ferromagnetic"}, "notes_on_the_results": {"notes": ["The free electrons' plasma energy is 4.95 eV (5.6 across c and 3.4 along c). The plasmon is given for light polarised across c, where the crystal conducts best. That polarisation's ε₁ first rises through zero at 3.31 eV, but with an ε₂ of 11 that is too damped to count as a plasmon. The lowest zero that is sharp, or has little loss, is the plasmon at 16.46 eV.", "Up to 8 eV, the mean ε₂ of the transitions between bands has a local peak of 15 at 4.9 eV. For light polarised across c, the ε₂ of the transitions between bands is already over 1 at 0.3 eV, the lowest energy that is looked at, so no onset is given. A clear window, in which it stays under 1 just above the plasmon, is looked for only where the plasmon lies under 5 eV.", "At 633 nm, by axis, ε is −2.0 + 21i across c and 3.0 + 29i along c.", "The absorption of a small sphere of it in water has no strong, clear peak between 0.5 and 5 eV, but rises to 37 μm² per μm³ by 5 eV. The sphere's plasmon needs ε₁ near −3.5 and a small ε₂.", "From 0.53 eV to 2.04 eV, ε₁ is negative for one polarisation and positive for another, and that is the widest of several such stretches. But to count as hyperbolic it has to be larger in size than ε₂ in both, and no such range is 0.05 eV wide. Within that stretch it comes nearest at 0.80 eV, where ε is −29 + 31i across c and 20 + 28i along c.", "The remaining notes are on the crystal's structure and ground state.", "The crystal lies 27 meV per atom above another structure of this formula, one from the Materials Project in space group P4/mmm."]}, "run_times": {"this_property": ["r²SCAN single point with independent-particle optics (4 atoms, 3,888 k-points, 972-point k-mesh for the optics, 61 bands, k·p interpolation between the k-points, spin-polarised): 78 s on 4 vCPUs (AMD EPYC)."]}}